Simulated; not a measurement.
{"formula": "YMnO3", "space_group": "P6_3cm", "property": "the gap and the moments in HISS, a hybrid with two range separations", "method": {"name": "a middle-range hybrid, starting from the crystal as relaxed in r²SCAN+U (U = 1.7 eV on Mn)", "program": "dft", "run_in": "HISS", "in_general": "HISS has exact exchange only at middle range (Lucero et al., 2012). Spin–orbit coupling and zero-point motion are left out. Allowing for those, in our tests it usually beat HSE06 in main-group semiconductors above 1.5 eV (tetrahedral ones mostly within 0.3), copper and silver halides, and wide-gap ionic crystals, though there it stays too narrow. Narrower gaps were too wide, and transition-metal oxides' by up to 3 eV. The DFT code gives the levels and the moments, and our own scripts find the band edges among them.", "caveats": ["The authors of HISS fitted its three parameters partly to the band gaps of a small set of solids, and this crystal may have been among them."]}, "notes": ["The DFT code calculated the crystal as relaxed in r²SCAN+U, with no atom moved and in its magnetic order, in HISS, which has exact exchange only at middle range, on PBE: at most 36%, where two electrons are 0.8 Å apart, and none where they meet or are far apart."], "values": {"band_gap_by_HISS_in_eV": 3.51, "excess_of_the_least_direct_gap_over_the_band_gap_by_HISS_in_eV": 0}, "structure": {"cell": {"a": 6.138, "c": 11.446}, "sites": [["Y", "2a", 0, 0, 0], ["Y", "4b", "1/3", "2/3", 0.044], ["Mn", "6c", 0.3338, 0, 0.2753], ["O", "2a", 0, 0, 0.2986], ["O", "4b", "1/3", "2/3", 0.2561], ["O", "6c", 0.3066, 0, 0.1122], ["O", "6c", 0.3596, 0, 0.4383]], "relaxed_in": "r²SCAN+U (U = 1.7 eV on Mn)", "starting_structure": "a measured one from the Crystallography Open Database"}, "notes_on_the_results": {"notes": ["Band gap (HISS): 3.51 eV, direct, at Γ. Both edges belong to the majority spin. r²SCAN+U's own gap is 1.30 eV, and direct.", "Moments in HISS: Mn 3.28 (3.25 before) μB, with a net moment of 1.33 μB per formula unit."], "on_the_method": {"caveats": ["Its ground state is ferrimagnetic by opposed spins, unequal in size or number, on sites that are all alike in the starting structure."]}}, "run_times": {"this_calculation": ["HISS single point with band energies (30 atoms, 24 k-points, bands at 2 k-points, spin-polarised): 9.0 min on 16 vCPUs (Intel Xeon)."]}}